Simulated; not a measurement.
{"formula": "SrLaGaO4", "space_group": "I4mm", "property": "point defect", "of": {"defect": "La vacancy"}, "method": {"name": "HSE06 supercell at one k-point, with the atoms held where r²SCAN left them after a search in PBEsol, and corrected for its size", "program": "VASP 6.6.1, with our DFT code for the band gap and the permittivities, and pydefect 0.10.1 for the correction", "known_error": "This sort of defect wasn't checked systematically, but donors' levels deeper than 0.1 eV were 0.3 eV from measured ones on average, and anion vacancies' 0.5 eV; it binds localised holes less deeply than our study in r²SCAN, by up to 2 eV in the widest gaps."}, "notes": ["Charges from +3 to −3 were calculated, in a supercell of 63 atoms whose images lie 10.3 Å apart. There, at one mean-value k-point, away from Γ, VASP relaxed 38 defect structures with PBEsol, and then, with r²SCAN, the best at each charge that the defect held. A relaxation stops, often at its first step in the second functional, once it is predicted to gain under 4 meV more in the first or 8 meV in the second, and that gain is counted. One that runs out of steps may have up to 50 meV left. The size correction (after Kumagai and Oba) uses a static permittivity of 21 to 29 by axis.", "Each charge's spin was chosen at a k-point that splits degenerate levels, and in PBEsol unless another came close there, so a higher one may be the true one. Only the nearest neighbours are listed, so longer bonds may be left out.", "The remaining notes are on the crystal's structure and ground state.", "The gap in r²SCAN is typically 20 to 30% too narrow, by our tests."], "caution": "Some of these results are doubtful; see the notes after them.", "structure": {"cell": {"a": 3.849, "c": 12.575}, "sites": [["Sr", "2a", 0, 0, 0], ["La", "2a", 0, 0, 0.2836], ["Ga", "2a", 0, 0, 0.6353], ["O", "2a", 0, 0, 0.4739], ["O", "2a", 0, 0, 0.8068], ["O", "4b", 0, 0.5, 0.147]], "relaxed_in": "r²SCAN", "starting_structure": "a calculated one from the Materials Project"}, "values": {"host_band_gap_eV": 4.79, "stable_charges": null, "transition_levels": [{"charges": "+3/+1", "above_valence_band_eV": 0.19, "below_conduction_band_eV": 4.59}, {"charges": "+1/0", "above_valence_band_eV": 0.7, "below_conduction_band_eV": 4.09}, {"charges": "0/-1", "above_valence_band_eV": null, "below_conduction_band_eV": null}, {"charges": "-1/-3", "above_valence_band_eV": null, "below_conduction_band_eV": null}]}, "ground_state": {"method": "r²SCAN", "program": "our DFT code", "energy_above_hull_meV_per_atom": 0, "magnetic_order": "none"}, "notes_on_the_results": {"notes": ["VASP then ran HSE06 on seven of the defect's structures and on the perfect cell, with the atoms held. Those are the states that were stable in r²SCAN or might become so, and the hybrid hasn't tested any other charge. The valence-band top is the perfect cell's highest level, moved by r²SCAN's step from its k-point to the true top, and the gap of 4.8 eV is HSE06's by our DFT code.", "The study in r²SCAN has these doubts. The closed shell at a charge of −1 came out unstable beside a stable open one, from whose structure it wasn't started. So a lower form or spin of it may have been missed, and its energy and levels aren't settled. With the Fermi level at the conduction-band bottom, Sr on La's site and a distant vacancy of Sr together cost 0.5 eV less, so there this vacancy may turn into such a pair. By this method a hole also traps itself in the perfect crystal, by 0.59 eV, so no more than the rest of its depth binds it to the defect. The hybrid ran only on its structures, so a level beside a charge of −1 isn't settled here either.", "As the Fermi level rises through the gap, the defect's charge seems to go from +3 to +1, then 0, then −1, then −3. (+3/+1) lies 0.19 eV above the valence-band top and 4.59 eV below the conduction-band bottom. It takes more than one electron at once (negative U), and there the charge +2 lies 0.31 eV higher. (+1/0) lies 0.70 eV above the valence-band top and 4.09 eV below the conduction-band bottom. (0/−1) isn't settled, and came out 1.28 eV above the valence-band top and 3.50 eV below the conduction-band bottom. (−1/−3) isn't settled, and came out 1.39 eV above the valence-band top and 3.39 eV below the conduction-band bottom. It takes more than one electron at once (negative U), and there the charge −2 lies 0.12 eV higher.", "Counting from the valence-band top, the study from r²SCAN's energies, in the same gap, has (+1/0) at 0.87 eV; (0/−2) unsettled at 1.13 eV; (−2/−3) at 1.63 eV. That study's energy at a charge of −2 isn't plain r²SCAN's, whose self-interaction tends to spread a carrier. The trapped hole's energy is taken from its orbital, as calculated in the same structure without that carrier. Not all of that study's levels are settled.", "At a charge of −3, its 9 nearest O (at first 2.39 to 2.74 Å away) move by 0.1 to 0.3 Å outwards. At a charge of −1, one O atom nearby moves 2.1 Å, and then has 1 O at 1.50 Å. At a charge of 0, with one unpaired electron and 91% of the atoms' spin on two O, one O atom nearby moves 2.2 Å, and then has 1 O at 1.36 Å. At a charge of +1, with two unpaired electrons and 86% of the atoms' spin on two O, one O atom nearby moves 1.5 Å towards the site, and then has 1 O at 1.26 Å, while one other O atom moves 1.0 Å towards the site. At a charge of +3, one O atom nearby moves 2.4 Å, into the empty site, and then has 2 O at 1.44 to 1.53 Å, and 5 atoms have between them formed 3 O–O bonds of 1.44 to 1.55 Å.", "At a charge of +1, HSE06 leaves a force of 2.3 eV/Å, net of any in the perfect cell, on an atom, so that state might gain up to some tenths of an eV by relaxing. With self-interaction taken out, the study in r²SCAN traps a hole 1.63 eV from the valence-band top, at a charge of −2. Methods can differ by half an eV or more on such a carrier, even on one structure.", "At a charge of −1 or above, the vacancy's holes can bond the anions around it in many ways. So further starting structures brought those anions together, or moved one towards the empty site. The most promising new structures, if any, were also relaxed in r²SCAN, and count where it finds them clearly lower. A still lower one isn't ruled out. Much of the conduction-band bottom lies on La, whose 4f levels r²SCAN misplaces, so the defect's levels are less sure than usual. That near the valence-band top, and at so high a charge, (+3/+1) may not lie in the gap at all, given the error of the correction for the cell's size.", "In the study in r²SCAN, the last hole at a charge of +3 is bound hardly more deeply, if at all, than one that traps itself in the perfect crystal, which gains 0.59 eV with its self-interaction avoided. So it may belong or pass to the host, and that charge may not be stable. HSE06 often makes so wide a gap too narrow, by a few tenths of an eV or, in the widest, by over 2 eV, so levels may lie further from one edge or both than is given, and one just inside the true gap may be missed."]}, "run_times": {"this_property": ["Our DFT code, r²SCAN single point (7 atoms, 100 k-points): 5 s on 4 vCPUs (Intel Xeon).", "Our DFT code, HSE06 single point with band energies (7 atoms, 75 k-points, bands at 4 k-points): 23 s on 16 vCPUs (Intel Xeon).", "Our DFT code, r²SCAN single point with band energies (7 atoms, 243 k-points, bands at 4 k-points): 5 s on 4 vCPUs (Intel Xeon).", "Our DFT code, r²SCAN DFPT Γ-point phonons, permittivity and Born charges with their ground state (7 atoms, 100 k-points, further k-points of its own for the field's response): 29 s on 4 vCPUs (AMD EPYC).", "pydefect, finite-size charge corrections, 56 runs: 2 to 5 s each on 4 vCPUs, summing to 2.5 min.", "Its runs, timed or not, include those on the perfect crystal, and the semilocal search for the defect's structures."]}}